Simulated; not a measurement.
{"formula": "MgV3Ru4", "space_group": "P4/mmm", "property": "optical response and colour of a metal", "method": {"name": "r²SCAN", "program": "dft", "known_error": "In our tests on 21 metals, its reflectance near 633 nm missed the measured one by 4 percentage points in the median, but by 19 to 28 in copper, TiN and AuAl₂, and in an earlier test by 38 in VN."}, "notes": ["The spectrum is that of independent particles, without local fields or spin–orbit coupling. The free electrons' damping isn't calculated, but taken as 0.1 eV. The transitions between bands are smeared by 0.1 eV, and their lifetimes, which would smooth peaks and dips, are left out.", "A reflectance is a flat surface's at normal incidence, and the colour is that of its mirror reflection in daylight. They and ε are means over polarisations. The film is free-standing and has that mean ε, and the sunlight is AM1.5G. The sphere is far smaller than the wavelength, and a value for a range is a mean over photon energy.", "These are the figures of the magnetic order that is given, and can change much with that order. The plasma energy and colour can be far off if the moments are false.", "The lowest plasmon is taken as the first energy at which ε₁ rises through zero with an ε₂ under 2, or under 5 if that zero is sharp. The strongest peak of energy loss can lie far higher. Over 8 eV ε₁ often grazes zero, so the plasmon can be many eV wide, and another zero could have counted. Its energy hasn't been tested against measurement."], "caution": "The crystal's structure or ground state is in some doubt; see the notes after the results.", "values": {"unscreened_plasma_energy_of_free_electrons_eV": 3.53, "least_unscreened_plasma_energy_over_polarisations_eV": 1.51, "polarisation_of_plasmon_and_onset": "across c", "lowest_plasmon_eV": 11.53, "interband_onset_eV": null, "reflectance_percent": {"450 nm": 64, "550 nm": 66, "633 nm": 64, "650 nm": 63}, "permittivity_at_633_nm": {"ε1": 16, "ε2": 50}, "interband_ε2": {"0.5 eV": 47, "0.75 eV": 43, "1 eV": 38, "1.25 eV": 32, "1.5 eV": 38, "2 eV": 50, "3 eV": 30, "5 eV": 11}, "colour_CIELAB": {"L*": 85, "a*": -2, "b*": 1, "C*": 2}, "sunlight_absorbed_by_an_opaque_piece_percent": 38, "daylight_through_a_10_nm_film_percent": 8, "width_of_hyperbolic_range_eV": 0.0, "absorption_of_a_small_sphere_in_water_um2_per_um3": {"400 to 700 nm": 6.8, "700 to 1350 nm": 2.5}, "mean_interband_ε2_from_800_to_2500_nm": 39}, "structure": {"cell": {"a": 2.995, "c": 12.28}, "sites": [["Mg", "1a", 0, 0, 0], ["V", "1b", 0, 0, 0.5], ["V", "2g", 0, 0, 0.2498], ["Ru", "2h", 0.5, 0.5, 0.1438], ["Ru", "2h", 0.5, 0.5, 0.3801]], "relaxed_in": "r²SCAN", "starting_structure": "a guess, made by putting other elements into another crystal's structure, and relaxing or resizing it with learned potentials"}, "ground_state": {"method": "r²SCAN", "program": "dft", "energy_above_hull_meV_per_atom": 4, "magnetic_order": "ferromagnetic", "kind_of_order_is_decided_in_this_method": false}, "notes_on_the_results": {"notes": ["The free electrons' plasma energy is 3.53 eV (4.2 across c and 1.5 along c). The plasmon is given for light polarised across c, where the crystal conducts best. That polarisation's ε₁ first rises through zero at 0.69 eV, but with an ε₂ of 41 that is too damped to count as a plasmon. The lowest zero that is sharp, or has little loss, is the plasmon at 11.53 eV.", "Up to 8 eV, the mean ε₂ of the transitions between bands has a local peak of 49 at 2.0 eV. For light polarised across c, the ε₂ of the transitions between bands is already over 1 at 0.3 eV, the lowest energy that is looked at, so no onset is given. A clear window, in which it stays under 1 just above the plasmon, is looked for only where the plasmon lies under 5 eV.", "At 633 nm, depending on the polarisation, it reflects 62% across c and 68% along c, a contrast of 6 points.", "The absorption of a small sphere of it in water has no strong, clear peak between 0.5 and 5 eV, but rises to 38 μm² per μm³ by 5 eV. The sphere's plasmon needs ε₁ near −3.5 and a small ε₂.", "From 0.3 eV, the lowest energy that is looked at, to 0.68 eV, ε₁ is negative for one polarisation and positive for another, and that is the widest of several such stretches. But to count as hyperbolic it has to be larger in size than ε₂ in both, and no such range is 0.05 eV wide. Within that stretch it comes nearest at 0.33 eV, where ε is −102 + 111i across c and 55 + 59i along c.", "The remaining notes are on the crystal's structure and ground state.", "The magnetic order is undecided, since the lowest states are too close to rank with confidence. DFT often gives a metal weak moments that the real one lacks, so this one's may not be real."]}, "run_times": {"this_property": ["r²SCAN single point with independent-particle optics (8 atoms, 784 k-points, 129 bands, k·p interpolation between the k-points, spin-polarised): 3.5 min on 4 vCPUs (AMD EPYC)."]}}